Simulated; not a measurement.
{"formula": "TaMo2", "space_group": "I4/mmm", "property": "relaxed structure and formation energy", "method": {"name": "r²SCAN", "program": "dft", "known_error": "On alloys and other crystals with few anions or none in our tests, it missed measured formation enthalpies by 0.05 eV per atom and volumes by 1.5% on average. Its competing phases and elements may have used one too. Put on one zero, their energies agreed within 0.13 meV per atom in nine of ten, but about one magnetic run in fifty ended in another state."}, "notes": ["A learned potential took the relaxation's first steps, and DFT finished it. No distortion of lower symmetry was looked for, except any that an order of spins or orbitals brings, so the crystal may be unstable against one.", "The values with spin–orbit coupling rest on a further run, with no atom moved. All the others leave it out.", "The hull is built from a list of measured and predicted phases of these elements, in the same method. Most of those were relaxed by a learned potential and then loosely by DFT, which in a few left the potential's cell as it was.", "In our tests the cohesive energies of 22 transition metals missed by 0.4 eV per atom on average, and a compound carries its elements' errors in proportion.", "The states at the Fermi level are averaged over about 0.1 eV.", "The formation energy is relative to bcc Ta and bcc Mo."], "values": {"formation_energy_eV_per_atom": -0.182, "energy_above_hull_meV_per_atom": 0, "cohesive_energy_eV_per_atom": 6.59, "band_gap_eV": 0.0, "states_at_fermi_level_per_eV_per_atom": 0.37, "unenhanced_sommerfeld_coefficient_mJ_per_K2_per_mol_of_atoms": 0.87, "density_g_per_cm3": 12.64, "volume_Å3_per_atom": 16.32, "magnetic_order": "none", "formation_energy_with_spin_orbit_eV_per_atom": -0.187, "band_gap_with_spin_orbit_eV": 0.0, "states_at_fermi_level_with_spin_orbit_per_eV_per_atom": 0.38, "dimensions_of_bonding": 3, "is_polar": false, "nearest_neighbours_Å": {"Mo–Mo": 2.72, "Ta–Mo": 2.79}, "neighbours": {"Ta": "10 Mo (8 at 2.79 and 2 at 3.17 Å) and 4 Ta at 3.19 Å", "Mo": "9 Mo (4 at 2.72, 4 at 3.19 and 1 at 3.29 Å) and 5 Ta (4 at 2.79 and 1 at 3.17 Å)"}, "lowest_mixture_of_other_formulas": [{"formula": "Ta3Mo7", "space_group": "Amm2", "share_of_atoms": 0.667, "formation_energy_eV_per_atom": -0.164, "structure_is_from": "our own calculations"}, {"formula": "Ta2Mo3", "space_group": "I4/mmm", "share_of_atoms": 0.333, "formation_energy_eV_per_atom": -0.199, "structure_is_from": "Alexandria"}], "energy_above_that_mixture_meV_per_atom": -7}, "structure": {"cell": {"a": 3.188, "c": 9.633}, "sites": [["Ta", "2a", 0, 0, 0], ["Mo", "4e", 0, 0, 0.3292]], "relaxed_in": "r²SCAN", "before_relaxation": {"source": "a calculated one from the Open Quantum Materials Database", "space_group": "I4/mmm", "cell": {"a": 3.2, "c": 9.66}, "sites": [["Ta", "2a", 0, 0, 0], ["Mo", "4e", 0, 0, 0.3297]]}}, "notes_on_the_results": {"notes": ["Another structure of this formula, one from Alexandria in space group Cmcm, lies 7 meV per atom above the crystal.", "The relaxed crystal is itself among the listed phases, one from OQMD.", "No lower state came from starting with parallel spins."]}, "run_times": {"relaxation_and_ground_state": ["The learned potential PET-MAD, first guess at the structure, which DFT may not use (3 atoms): 14 s on 4 vCPUs (AMD EPYC).", "r²SCAN single point, 4 runs (3 atoms): from 5 s (800 k-points, light settings) to 7 s (800 k-points, spin-polarised, light settings) on 4 vCPUs (AMD EPYC), summing to 23 s.", "r²SCAN relaxation (3 atoms, 800 k-points, 6 steps): 8 s on 4 vCPUs (AMD EPYC).", "r²SCAN relaxation (3 atoms, 4,608 k-points, 6 steps): 10 s on 16 vCPUs (AMD EPYC).", "r²SCAN single point with band energies (3 atoms, 864 k-points, bands at 349 k-points): 7 s on 4 vCPUs (AMD EPYC).", "r²SCAN single point with density of states (3 atoms, 3,087 k-points): 9 s on 4 vCPUs (AMD EPYC).", "r²SCAN+SOC single point with density of states (3 atoms, 3,087 k-points): 8 s on 16 vCPUs (AMD EPYC).", "Together these used 8.9 vCPU-minutes."]}}